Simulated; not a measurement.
{"formula": "LiFe(SeO4)Cl", "space_group": "P2_1/m", "property": "effective masses", "method": {"name": "r²SCAN+U without spin–orbit coupling or phonons, as the bare bands' conductivity masses, averaged over each edge's carriers at 300 K", "program": "The DFT code and BoltzTraP2 26.3.1"}, "notes": ["A carrier's mass is the harmonic mean over directions.", "The distance to the next band is the least at one k-point, among the states within 0.1 eV of the edge.", "The masses are averaged over magnetic domains.", "The moments are held in their order, which a real crystal may have lost at 300 K. Another order, even of nearly the same energy, can halve or double a heavy mass.", "Values are capped at 50 mₑ. A heavier mass is only rough, and the interpolation's noise can make it far too light.", "These masses can depend strongly on the U, and with the same U two codes differed by a quarter in one of our tests. Real carriers in such a crystal may hop as small polarons, which are left out.", "The remaining notes are on the crystal's structure and ground state.", "In our tests on oxides, the gap in r²SCAN with a U missed measured ones by 0.5 eV on average, and was about as often too wide as too narrow.", "r²SCAN+U can choose the wrong magnetic order, or give one to a crystal that really has none."], "caution": "Some of these results are doubtful; see the notes after them.", "structure": {"cell": {"a": 4.991, "b": 6.813, "c": 6.73, "beta": 91.08}, "sites": [["Li", "2a", 0, 0, 0], ["Fe", "2e", 0.3576, 0.25, 0.2635], ["Se", "2e", 0.5027, 0.25, 0.7658], ["Cl", "2e", 0.8421, 0.25, 0.242], ["O", "2e", 0.2774, 0.25, 0.9459], ["O", "2e", 0.3262, 0.25, 0.5592], ["O", "4f", 0.3016, 0.5562, 0.2142]], "relaxed_in": "r²SCAN+U (U = 2.5 eV on Fe)", "starting_structure": "a calculated one from the Open Quantum Materials Database"}, "values": {"electron_mass_mₑ": 0.71, "electron_masses_by_direction_mₑ": {"along b": 0.53, "at 15° from a": 0.71, "at 15° from the normal to the ab plane": 1.0}, "electron_density_of_states_mass_mₑ": 0.68, "effective_density_of_conduction_states_at_300_K_per_cm3": 1.4e+19, "distance_to_the_next_conduction_band_of_its_spin_eV": 0.43, "hole_mass_mₑ": "over 50", "hole_masses_by_direction_mₑ": {"along a": 27, "along b": "over 50", "along c": "over 50"}, "hole_density_of_states_mass_mₑ": 23, "effective_density_of_valence_states_at_300_K_per_cm3": 2.8e+21, "distance_to_the_next_valence_band_of_its_spin_eV": 0.0}, "ground_state": {"method": "r²SCAN+U", "program": "dft", "energy_above_hull_meV_per_atom": 67, "magnetic_order": "antiferromagnetic"}, "notes_on_the_results": {"notes": ["Holes: 27.1 mₑ along a, 77 along b and 410 along c, with a harmonic mean of 57. Their density-of-states mass, with all bands and valleys, is 23.4 mₑ. At the edge's own wavevector, the next band of its spin lies 0.03 eV lower. Among the states within 0.1 eV of the edge, that vertical distance falls to zero.", "The magnetic cell is twice as large as the crystal's primitive cell. That folds the bands, so the next band can be the same one, brought from another wavevector."], "on_the_method": {"known_error": "We have no test on magnets or on bands as narrow as its holes', whose masses depend strongly on the functional and the U, and whose real carriers often hop as small polarons."}}, "run_times": {"this_property": ["r²SCAN+U single point with band energies, 6 runs (32 atoms, 90 k-points, spin-polarised): from 21 s (bands at 1 k-point) to 6.1 min (bands at 320 k-points) on 16 vCPUs, summing to 14 min.", "BoltzTraP2, band interpolation and Boltzmann transport (32 atoms, 8 bands, 488 irreducible k-points): 7 s on 4 vCPUs (Intel Xeon).", "Together these used 3.6 vCPU-hours."]}}